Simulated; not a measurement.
{"formula": "La5BiS4", "space_group": "I4/mmm", "property": "band gap", "method": {"name": "HSE06, without phonons or spin–orbit coupling, but for the values that name the coupling", "program": "dft", "known_error": "In our tests HSE06 closed several narrow gaps, of up to 0.3 eV, and an optical one of 0.75 eV. A zero can also be false where the real crystal has a lower symmetry."}, "notes": ["The calculation keeps the crystal's symmetry, so it could miss a gap that needs orbitals or charges to order, or atoms to pair."], "structure": {"cell": {"a": 4.285, "c": 30.105}, "sites": [["La", "2a", 0, 0, 0], ["La", "4e", 0, 0, 0.2013], ["La", "4e", 0, 0, 0.3934], ["Bi", "2b", 0, 0, 0.5], ["S", "4e", 0, 0, 0.1026], ["S", "4e", 0, 0, 0.2977]], "relaxed_in": "r²SCAN+rVV10", "starting_structure": "a guess, made by putting other elements into a known structure and scaling its cell"}, "values": {"band_gap_eV": 0.0, "band_gap_with_spin_orbit_eV": 0.0}, "ground_state": {"method": "r²SCAN+rVV10", "program": "dft", "energy_above_hull_meV_per_atom": 102, "band_gap_eV": 0.0, "band_gap_with_spin_orbit_eV": 0.0, "magnetic_order": "none"}, "notes_on_the_results": {"notes": ["When HSE06 is made self-consistent with spin–orbit coupling, there is still no gap."]}, "run_times": {"this_property": ["HSE06 single point with band energies (10 atoms, 49 k-points, bands at 8 k-points): 26 s on 16 vCPUs (AMD EPYC).", "r²SCAN+SOC single point with band energies (10 atoms, 128 k-points, with a search for the band edges over many further k-points): 29 s on 16 vCPUs (AMD EPYC).", "HSE06+SOC single point with band energies (10 atoms, 49 k-points, bands at 4 k-points): 1.8 min on 32 vCPUs (AMD EPYC).", "r²SCAN single point, 2 runs (10 atoms): 7 s (49 k-points) and 17 s (324 k-points) on 4 vCPUs (AMD EPYC).", "r²SCAN single point with band energies (10 atoms, 243 k-points, bands at 91 k-points): 11 s on 16 vCPUs (AMD EPYC).", "Together these used 77 vCPU-minutes."]}}